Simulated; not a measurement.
{"property": "adsorption energy", "adsorbate": "HfF4", "adsorbate_name": "hafnium tetrafluoride", "adsorbate_formula": "F4Hf", "surface": "Ru(0001), with a full layer of H in fcc hollows", "series": ["Adsorption of compounds of Hf on Ru(0001), with a full layer of H in fcc hollows, changing the ligands", "Adsorption of the compounds MF4 on Ru(0001), with a full layer of H in fcc hollows, changing the central atom M", "Adsorption of HfF4 on Ru(0001), changing how the surface is ended"], "definition": "The energy of the slab with one adsorbate, less those of the relaxed clean slab and the free adsorbate, so that a negative one means binding. It has no zero-point, thermal or spin–orbit term.", "method": "Plane-wave PAW DFT, with a dipole correction and Gaussian smearing of 0.2 eV, extrapolated to none. r²SCAN+rVV10 relaxed the slabs at a cutoff of 570 eV with a shifted 2×2 mesh, and their energies are single points with a shifted 3×3 mesh. rev-vdW-DF2 and vdW-DF2 each relaxed the lowest structure and its references again, with no search of its own (so a looser form may be lower in it) and with the slab scaled to its own lattice, at 510 eV (570 for vdW-DF2). The free adsorbate is in a box, at Γ with 0.01 eV of smearing. The DFT code's cutoffs are the middle of a smooth edge, and its single points have its search for lower electronic states. The slab's runs have no spin.", "slab": "The slab was cut from the bulk crystal, with 4 atomic layers. The lowest 2 are held at the bulk's places. Its cell has 64 Ru and 16 H, and one adsorbate on one side, which is 0.99 per nm².", "search": "The learned potential PET-MAD with D3 and another learned potential proposed poses from 208 starts and 48 further moves. DFT took a few steps in 10 trials, and went on to relax 4. The search was for the whole molecule, and didn't look for its reactions, whose products may lie much lower. Starts were put in contact, so a barrier may lie between the gas and a structure here.", "known_errors": "This sort of face wasn't checked against measurements. On others r²SCAN+rVV10 mostly bound small adsorbates too strongly, with mean errors of 23% for atoms, radicals and CO on bare metals, 31% for other molecules there and 41% on bare conducting compounds. Against the RPA on its own structures, on Cu, Ru, Mo and TiN, r²SCAN+rVV10 bound molecules more strongly by 0.42 eV on average (44%, in 38 cases), and atoms and radicals by 0.45 eV (12%, in 17). rev-vdW-DF2 did so by 21% and 13%. In 70 random cases, two searches that were at least as thorough as this one differed by over 0.05 eV in five (by up to 1.2 eV, or about 50%), and in a sixth only one of them found a minimum with the molecule whole. So a lower structure is missed in a few per cent or more. In 25 cases, 1.3 to 2 times the area moved the energy by 0.02 eV on average (1%), and 0.19 at most. On ten metallic faces two more held layers moved CO's and O's energies by 0.06 eV on average (2%), and by 0.13 at most.", "adsorption_energy_eV": {"r²SCAN+rVV10": -0.44, "rev-vdW-DF2": -0.28, "vdW-DF2": -0.31}, "agreement": "The 3 functionals agree on the sign. They span 0.16 eV, or 36% of r²SCAN+rVV10's value.", "in_r²SCAN+rVV10": {"geometry": {"about": "A bond here is a distance within 0.4 Å of the sum of two covalent radii, or 0.3 Å with H.", "binding": "No atom of it is within bonding distance of the surface, and it has no ordinary hydrogen bond.", "pair_that_comes_nearest_to_a_bond_ang": {"adsorbate Hf to surface H": 2.77}, "height_of_its_lowest_F_over_the_outermost_Ru_ang": 3.34, "its_most_changed_bonds_free_and_adsorbed_ang": {"Hf–F": [[1.886, 1.895], [1.886, 1.895], [1.886, 1.895], [1.886, 1.879]]}, "largest_move_in_the_slab_but_for_H_ang": {"Ru": 0.0}, "shortest_distance_to_its_periodic_images_ang": 7.61}, "parts_of_the_energy_eV": {"straining_the_slab": 0.0, "straining_the_adsorbate": 0.06, "joining_the_two_in_those_shapes": -0.5}, "rVV10's_term_within_the_whole_eV": -0.29, "bader_charges_e": {"net_on_the_adsorbate's_atoms": -0.06}, "dipole_of_the_free_adsorbate_debye": 0.01, "work_function_clean_and_covered_eV": [5.08, 5.37], "vibrations": {"about": "Harmonic and unscaled. The slab is fixed. Modes against the surface are rough, and those under 100 cm⁻¹ aren't listed.", "free_per_cm": [682, 663, 661, 661, 173, 173, 164, 163, 163], "adsorbed_per_cm": [677, 654, 639, 639, 184, 184, 163, 157, 157], "change_of_zero_point_energy_on_adsorption_eV": 0.01}, "other_relaxed_structures": [{"binding": "Its Hf is near enough to the surface's Ru for a long or partial bond.", "closest_bonds": ["adsorbate Hf (which had bonds to 4 F) to surface Ru (which had 3 H among its neighbours), 3.79 Å"], "energy_from_the_same_zero_eV": -0.42}], "structure": {"about": "In Å, from the slab's nearest atom, with z along the outward normal.", "cell_ang": [[10.788, 0.0, 0.0], [-5.394, 9.343, 0.0], [0.0, 0.0, 28.0]], "adsorbate": ["Hf -2.71 0.01 2.79", "F -2.71 0.01 4.67", "F -1.12 0.92 2.31", "F -4.29 0.93 2.31", "F -2.71 -1.83 2.31"], "nearest_atoms_of_the_slab": ["H 0.00 0.00 0.00", "H -4.06 2.36 0.00", "H -1.35 -2.34 0.00", "H -4.07 -2.34 0.00", "H -5.42 0.00 0.00", "H -1.36 2.36 0.00", "H -2.71 0.01 0.02", "Ru -4.06 0.79 -1.03", "Ru -2.71 -1.55 -1.03", "Ru -1.36 0.79 -1.03", "H 1.33 2.34 0.01", "H -2.71 -4.66 0.01", "H -6.75 2.34 0.01"]}}, "as_the_other_functionals_relaxed_it": {"rev-vdW-DF2": {"lattice_longer_by_percent": 0.5, "distance_from_its_Hf_to_H_ang": 3.0}, "vdW-DF2": {"lattice_longer_by_percent": 3.6, "distance_from_its_Hf_to_H_ang": 3.12}}, "orbital_levels_from_the_vacuum_eV": {"about": "An empty level within 1.2 eV of the vacuum is left out.", "r²SCAN+rVV10": {"free_adsorbate": {"highest_filled": -10.6, "lowest_empty": -1.22}}}, "runs_below": "They are those on the slab with its adsorbate, and any that ran out of memory. The references' had like inputs, and are left out with their warnings. The first steps were stopped after six on purpose, which the DFT code can call a failure.", "run_times": ["relaxations with a learned potential, and not DFT (85 atoms): 15 s on one shared H100.", "search for poses with the learned potential PET-MAD-S 1.6.0 and D3 (85 atoms): 967 s on 16 vCPUs (AMD EPYC).", "r²SCAN+rVV10 first steps from several poses in the DFT code, 3 runs (85 atoms): 339 to 907 s each on 8 vCPUs (AMD EPYC, Intel Xeon).", "r²SCAN+rVV10 forces at displaced structures, for vibrations, in the DFT code (85 atoms): 2,698 s on 8 vCPUs (Intel Xeon).", "run in the DFT code that needed more memory: 394 s on 8 vCPUs (AMD EPYC).", "r²SCAN+rVV10 single point (85 atoms): 279 s on 16 vCPUs (AMD EPYC).", "r²SCAN+rVV10 single point, 3 runs (85 atoms): 318 to 498 s each on 8 vCPUs (AMD EPYC, Intel Xeon).", "rev-vdW-DF2 relaxation (85 atoms): 129 s on 8 vCPUs (AMD EPYC).", "rev-vdW-DF2 single point (85 atoms): 86 s on 8 vCPUs (AMD EPYC).", "vdW-DF2 relaxation (85 atoms): 121 s on 8 vCPUs (AMD EPYC).", "vdW-DF2 single point (85 atoms): 162 s on 8 vCPUs (AMD EPYC)."]}